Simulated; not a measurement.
{"formula": "BaAgSeF", "space_group": "P4/nmm", "property": "effective masses", "method": {"name": "r²SCAN without spin–orbit coupling or phonons, as the bare bands' conductivity masses, averaged over each edge's carriers at 300 K", "program": "The DFT code and BoltzTraP2 26.3.1", "known_error": "In our tests against HSE06 with spin–orbit coupling, r²SCAN's mean masses were 8% off for the electrons of 12 semiconductors and 13% off for the holes of nine, which were mostly too light."}, "notes": ["A carrier's mass is the harmonic mean over directions.", "The distance to the next band is the least at one k-point, among the states within 0.1 eV of the edge.", "Spin–orbit coupling splits a degenerate valence top, and can make the holes' density-of-states mass lighter.", "Values are capped at 50 mₑ. A heavier mass is only rough, and the interpolation's noise can make it far too light.", "The remaining notes are on the crystal's structure and ground state.", "r²SCAN puts Cu's and Ag's filled d levels too high, so such a compound's gap is typically 0.6 to 1.1 eV too narrow, and can close."], "values": {"electron_mass_mₑ": 0.36, "electron_masses_by_direction_mₑ": {"in the ab plane": 0.33, "along c": 0.45}, "electron_density_of_states_mass_mₑ": 0.35, "effective_density_of_conduction_states_at_300_K_per_cm3": 5.2e+18, "conduction_bottom_at": "Γ", "distance_to_the_next_conduction_band_eV": 1.18, "hole_mass_mₑ": 0.96, "hole_masses_by_direction_mₑ": {"in the ab plane": 0.64, "along c": "over 50"}, "hole_density_of_states_mass_mₑ": 3.0, "effective_density_of_valence_states_at_300_K_per_cm3": 1.3e+20, "valence_top_at": "Γ", "distance_to_the_next_valence_band_eV": 0.0}, "structure": {"origin_choice": 2, "cell": {"a": 4.354, "c": 9.489}, "sites": [["Ag", "2a", 0.75, 0.25, 0], ["Ba", "2c", 0.25, 0.25, 0.3411], ["Se", "2c", 0.25, 0.25, 0.8185], ["F", "2b", 0.75, 0.25, 0.5]], "relaxed_in": "r²SCAN", "starting_structure": "a calculated one from the Materials Project"}, "ground_state": {"method": "r²SCAN", "program": "dft", "energy_above_hull_meV_per_atom": 0, "magnetic_order": "none"}, "notes_on_the_results": {"notes": ["Holes, whose edge lies at Γ: 0.64 mₑ in the ab plane and 51 along c, with a harmonic mean of 0.96. Their density-of-states mass, with all bands and valleys, is 2.98 mₑ. Two bands meet at the edge."]}, "run_times": {"this_property": ["r²SCAN single point with band energies, 3 runs (8 atoms, 64 k-points): from 4 s (bands at 40 k-points) to 7 s (bands at 1 k-point) on 4 vCPUs, summing to 18 s.", "r²SCAN single point with band energies, 4 runs (8 atoms, 64 k-points): from 4 s (bands at 189 k-points) to 9 s (bands at 245 k-points) on 16 vCPUs (AMD EPYC), summing to 26 s.", "BoltzTraP2, band interpolation and Boltzmann transport (8 atoms, 3 bands, 535 irreducible k-points): 13 s on 4 vCPUs (Intel Xeon).", "Together these used 9.0 vCPU-minutes."]}}